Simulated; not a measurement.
{"formula": "CeU2S5", "space_group": "Pna2_1", "property": "orbital make-up of the electronic states", "method": {"name": "r²SCAN, with Löwdin's projections of the states", "program": "our DFT code", "known_error": "In our tests on 61 crystals, our DFT code and VASP agreed within 0.05 eV on a centre and 1 point on a share nine times in ten, but another choice of orbitals often changes a share by 10 to 60% of itself, and typically moves a centre by 0.1 eV, or by 0.3 for an early metal's d and 0.7 for a metal's p."}, "notes": ["Our DFT code projects the states on free atoms' orbitals, made orthogonal by Löwdin's method, and our own script averages over energy, so counts and shares are approximate.", "A shell's centre is the mean energy of the middle 80% of its filled states, over all its element's atoms, and its marks are the means around their 10% and 90% points. Its count includes its share of the bonds, so a formally empty shell has one too.", "In reality the 5f states of U are much changed by spin–orbit coupling and by correlation, which are left out, so their figures are only a rough guide.", "The shares of the highest filled and the lowest empty state are means over any states that are degenerate with them. Those within 0.3 eV can differ, since a flatter band nearby can outweigh that state.", "The rest of the states lies in shells that aren't named, such as most elements' outer s, or in no orbital, as between the atoms. Most metals' empty p shells aren't projected on, so their neighbours' counts and shares take in part of that weight.", "The d shells of Ce and U are wide enough to take in part of the neighbours' states, so their weight in the filled states can be too high.", "These states are calculated without spin–orbit coupling, which would split Ce 4f.", "The remaining notes are on the crystal's structure and ground state.", "r²SCAN leaves the 4f electron of trivalent Ce at the Fermi level, which can make an insulator a metal. A partly filled 4f shell has several states in r²SCAN, and a calculation can end in one that is up to 0.1 eV per atom above the lowest.", "A partly filled 5f shell has several states in r²SCAN, and a calculation can end in one that is up to 0.1 eV per atom above the lowest, with another gap and another ranking of the magnetic orders.", "The ground state's moments on uranium are the spins alone, without the orbital moments that spin–orbit coupling brings. The real moments on uranium, and their order, may be quite different, or they may vanish.", "r²SCAN puts the filled 5f levels of uranium too high and the empty ones too low, so the real gap may be much wider than r²SCAN's.", "r²SCAN can choose the wrong magnetic order, or give one to a crystal that really has none."], "caution": "The crystal's structure or ground state is in some doubt; see the notes after the results.", "values": {"filled_shells": {"Ce 5d": {"electrons_per_atom": 1.7, "centre_eV": null, "lower_mark_eV": null, "upper_mark_eV": -2.2}, "Ce 4f": {"electrons_per_atom": 1.2, "centre_eV": -0.5, "lower_mark_eV": -2.8, "upper_mark_eV": -0.1}, "U 6d": {"electrons_per_atom": 2.2, "centre_eV": null, "lower_mark_eV": null, "upper_mark_eV": -2.4}, "U 5f": {"electrons_per_atom": 3.0, "centre_eV": -0.76, "lower_mark_eV": -3.1, "upper_mark_eV": -0.1}, "S 3p": {"electrons_per_atom": 4.5, "centre_eV": -3.52, "lower_mark_eV": -5.1, "upper_mark_eV": -2.1}}, "shares_within_0.3_eV_of_the_valence_band_top_percent": {"U 5f": 71, "Ce 4f": 21, "S 3p": 4, "U 6d": 3, "Ce 5d": 1, "the rest": 1}, "shares_within_0.3_eV_of_the_conduction_band_bottom_percent": {"U 5f": 72, "Ce 4f": 10, "S 3p": 8, "U 6d": 6, "Ce 5d": 2, "the rest": 2}, "shares_of_the_highest_filled_state_percent": {"U 5f": 76, "Ce 4f": 10, "S 3p": 9, "U 6d": 3, "Ce 5d": 1, "the rest": 1}, "shares_of_the_lowest_empty_state_percent": {"U 5f": 77, "S 3p": 10, "Ce 4f": 5, "U 6d": 5, "Ce 5d": 1, "the rest": 2}, "other_spins_edge_below_the_valence_band_top_eV": 1.4, "other_spins_edge_above_the_conduction_band_bottom_eV": 0.27, "top_and_bottom_have_opposite_spins": false}, "structure": {"cell": {"a": 11.945, "b": 7.511, "c": 8.119}, "sites": [["Ce", "4a", 0.1763, 0.0241, 0], ["U", "4a", 0.009, 0.5723, 0.2455], ["U", "4a", 0.178, 0.0191, 0.4976], ["S", "4a", 0.0006, 0.9563, 0.2458], ["S", "4a", 0.0949, 0.6655, 0.5403], ["S", "4a", 0.0992, 0.6579, 0.9568], ["S", "4a", 0.1868, 0.3305, 0.2459], ["S", "4a", 0.215, 0.3025, 0.7464]], "relaxed_in": "r²SCAN", "starting_structure": "a calculated one from the Materials Project"}, "ground_state": {"method": "r²SCAN", "program": "our DFT code", "energy_above_hull_meV_per_atom": 0, "magnetic_order": "ferromagnetic"}, "notes_on_the_results": {"notes": ["Part of Ce 5d lies far down, among the s bands, which pull its lower mark down to −12.6 eV, and can pull its centre too, which comes out at −4.70 eV, so neither is given as a value.", "Part of U 6d lies far down, among the s bands, which pull its lower mark down to −13.1 eV, and can pull its centre too, which comes out at −5.33 eV, so neither is given as a value.", "Energies are from the valence-band top, and states are counted down to −12 eV, or −17 for Ce 5d, U 6d and S 3p. A shell may have gaps between its marks, so its centre is a mean and needn't be a level. Weight in a distant band can pull a mark far out, and the centre too.", "The remaining notes are on the crystal's structure and ground state.", "The ground state's band edges weren't searched for again with spin–orbit coupling, so its gap with that may be too wide."]}, "run_times": {"this_property": ["Our DFT code, r²SCAN single point with density of states (32 atoms, 48 k-points, 280-point k-mesh for the density of states, spin-polarised): 18 min on 32 vCPUs (AMD EPYC)."]}}